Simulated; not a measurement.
{"formula": "Tl2MgSnO6", "space_group": "R3", "property": "band gap", "method": {"name": "HSE06, without phonons or spin–orbit coupling, but for the values that name the coupling", "program": "dft", "known_error": "In our tests on 31 oxides and halides of Zn, Cd, Ga, In, Ge, Sn or Sb, HSE06's gap was nearly always narrower than the measured one, by 0.55 eV on average."}, "notes": ["The change that spin–orbit coupling makes to the gap is from HSE06 made self-consistent with it."], "values": {"band_gap_eV": 1.89, "gap_type": "direct", "valence_top_at": "Γ", "conduction_bottom_at": "Γ", "least_direct_gap_eV": 1.89, "band_gap_with_spin_orbit_eV": 1.86, "least_direct_gap_with_spin_orbit_eV": 1.86}, "structure": {"cell": {"a": 5.507, "c": 14.257}, "sites": [["Tl", "3a", 0, 0, 0], ["Tl", "3a", 0, 0, 0.5003], ["Mg", "3a", 0, 0, 0.2248], ["Sn", "3a", 0, 0, 0.7228], ["O", "9b", 0.0573, 0.3472, 0.7949], ["O", "9b", 0.0599, 0.7049, 0.2958]], "relaxed_in": "r²SCAN", "starting_structure": "a calculated one from the Alexandria database"}, "ground_state": {"method": "r²SCAN", "program": "dft", "energy_above_hull_meV_per_atom": 15, "band_gap_eV": 1.04, "band_gap_with_spin_orbit_eV": 1.01, "magnetic_order": "none"}, "run_times": {"this_property": ["HSE06 single point with band energies, 2 runs (10 atoms): 6 s (3×3×3 k-mesh, bands at 1 k-point) and 36 s (5×5×5 k-mesh, bands at 4 k-points) on 16 vCPUs.", "HSE06+SOC single point with band energies (10 atoms, 3×3×3 k-mesh, bands at 1 k-point): 48 s on 16 vCPUs (Intel Xeon).", "Together these used 24 vCPU-minutes."]}}